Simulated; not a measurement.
{"formula": "K2InSi4O10(OH)", "space_group": "P2_1/m", "property": "effective masses", "method": {"name": "r²SCAN without spin–orbit coupling or phonons, as the bare bands' conductivity masses, averaged over each edge's carriers at 300 K", "program": "The DFT code and BoltzTraP2 26.3.1", "known_error": "We have no test on bands as narrow as its holes', whose masses depend strongly on the functional, and whose real carriers often hop as small polarons, while in our tests the electrons' masses of 12 semiconductors were 8% off HSE06's."}, "notes": ["A carrier's mass is the harmonic mean over directions.", "The distance to the next band is the least at one k-point, among the states within 0.1 eV of the edge.", "A density-of-states mass gives the effective density of states at 300 K, and can lie under the conductivity mass where a band isn't parabolic.", "Values are capped at 50 mₑ. A heavier mass is only rough, and the interpolation's noise can make it far too light.", "Coordinates of k are in the reciprocal axes of the conventional cell.", "The remaining notes are on the crystal's structure and ground state.", "The gap in r²SCAN is typically 20 to 30% too narrow, by our tests."], "structure": {"cell": {"a": 11.415, "b": 8.401, "c": 11.668, "beta": 112.24}, "sites": [["K", "2e", 0.0244, 0.25, 0.0282], ["K", "2e", 0.4328, 0.25, 0.0632], ["K", "2e", 0.5314, 0.25, 0.4603], ["K", "2e", 0.9163, 0.25, 0.4155], ["In", "4f", 0.2878, 0.5058, 0.2148], ["H", "2e", 0.2642, 0.25, 0.299], ["H", "2e", 0.5761, 0.25, 0.74], ["Si", "4f", 0.008, 0.5696, 0.2533], ["Si", "4f", 0.2202, 0.0633, 0.4703], ["Si", "4f", 0.2505, 0.5631, 0.8998], ["Si", "4f", 0.3905, 0.0584, 0.7366], ["O", "2e", 0.0487, 0.25, 0.7571], ["O", "2e", 0.1763, 0.25, 0.4649], ["O", "2e", 0.2588, 0.25, 0.2143], ["O", "2e", 0.4093, 0.25, 0.7246], ["O", "2e", 0.6641, 0.25, 0.7489], ["O", "2e", 0.7069, 0.25, 0.0903], ["O", "4f", 0.0874, 0.5351, 0.4018], ["O", "4f", 0.0899, 0.5425, 0.1716], ["O", "4f", 0.1123, 0.5533, 0.7851], ["O", "4f", 0.2473, 0.0123, 0.0221], ["O", "4f", 0.2676, 0.0028, 0.6143], ["O", "4f", 0.3229, 0.0336, 0.4119], ["O", "4f", 0.3542, 0.0302, 0.8577], ["O", "4f", 0.4867, 0.0362, 0.2547]], "relaxed_in": "r²SCAN", "starting_structure": "a measured one from the Crystallography Open Database"}, "values": {"electron_mass_mₑ": 0.51, "electron_masses_by_direction_mₑ": {"along b": 0.49, "at 8° from [10−1]": 0.51, "at 9° from [101]": 0.53}, "electron_density_of_states_mass_mₑ": 0.5, "effective_density_of_conduction_states_at_300_K_per_cm3": 8.9e+18, "conduction_bottom_at": "Γ", "distance_to_the_next_conduction_band_eV": 0.96, "hole_mass_mₑ": 8.2, "hole_masses_by_direction_mₑ": {"along b": 3.6, "at 2° from c": 14, "at 2° from the normal to the bc plane": "over 50"}, "hole_density_of_states_mass_mₑ": 6.0, "effective_density_of_valence_states_at_300_K_per_cm3": 3.6e+20, "valence_top_at": "zone-boundary point k = (0.5, 0, −0.5)", "distance_to_the_next_valence_band_eV": 0.0}, "ground_state": {"method": "r²SCAN", "program": "dft", "energy_above_hull_meV_per_atom": 0, "magnetic_order": "none"}, "notes_on_the_results": {"notes": ["Holes, whose edge lies at the zone-boundary point k = (0.5, 0, −0.5): 3.58 mₑ along b, 14.0 at 2° from c and 62 at 2° from the normal to the bc plane, with a harmonic mean of 8.18. Their density-of-states mass, with all bands and valleys, is 5.95 mₑ. At the edge's own wavevector, the next band lies 0.05 eV lower. Among the states within 0.1 eV of the edge, that vertical distance falls to zero."]}, "run_times": {"this_property": ["r²SCAN single point with band energies, 5 runs (76 atoms, 12 k-points): from 30 s (bands at 22 k-points) to 3.8 min (bands at 320 k-points) on 16 vCPUs (AMD EPYC), summing to 10 min.", "BoltzTraP2, band interpolation and Boltzmann transport (76 atoms, 17 bands, 276 irreducible k-points): 4 s on 4 vCPUs (AMD EPYC).", "Together these used 2.8 vCPU-hours."]}}